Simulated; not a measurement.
{"formula": "SrCuSb", "space_group": "P6_3/mmc", "property": "point defect", "of": {"defect": "interstitial H"}, "method": {"name": "HSE06 supercell at one k-point, with the atoms held where r²SCAN+rVV10 left them after a search in PBEsol, and corrected for its size", "program": "VASP 6.6.1, with our DFT code for the band gap and the permittivities, and pydefect 0.10.1 for the correction", "known_error": "Hydrogen's levels were 0.09 eV from measured ones on average in eight semiconductors; those tests had no host whose gap r²SCAN closes."}, "notes": ["A shallow level's depth isn't the hybrid's own, since the model takes its mass and permittivity from the study in r²SCAN."], "caution": "Some of these results are doubtful; see the notes after them.", "values": {"host_band_gap_eV": 0.4, "stable_charges": [0, -1], "transition_levels": [{"charges": "0/-1", "above_valence_band_eV": 0.0, "below_conduction_band_eV": 0.4, "kind": "shallow acceptor"}]}, "structure": {"cell": {"a": 4.494, "c": 8.806}, "sites": [["Sr", "2a", 0, 0, 0], ["Cu", "2c", "1/3", "2/3", 0.25], ["Sb", "2d", "1/3", "2/3", 0.75]], "relaxed_in": "r²SCAN+rVV10", "starting_structure": "a calculated one from the Materials Project"}, "ground_state": {"method": "r²SCAN+rVV10", "program": "our DFT code", "energy_above_hull_meV_per_atom": 0, "magnetic_order": "none"}, "notes_on_the_results": {"notes": ["Charges from +1 to −1 were calculated, in a supercell of 48 atoms whose images lie 11.8 Å apart. There, at one mean-value k-point, away from Γ, VASP relaxed eleven defect structures with PBEsol, and then, with r²SCAN+rVV10, the best at each charge that the defect held. A relaxation stops, often at its first step in the second functional, once it is predicted to gain under 4 meV more in the first or 8 meV in the second, and that gain is counted. One that runs out of steps may have up to 50 meV left. The size correction (after Kumagai and Oba) uses a static permittivity of 16.2 to 18.4 by axis. That permittivity may not be converged.", "VASP then ran HSE06 on two of the defect's structures and on the perfect cell, with the atoms held. Those are the states that were stable in r²SCAN or might become so, and the hybrid hasn't tested any other charge. The valence-band top is the perfect cell's highest level, moved by r²SCAN's step from its k-point to the true top, and the gap of 0.4 eV is HSE06's by our DFT code. Spin–orbit coupling is left out, and may narrow that gap by up to a few tenths of an eV.", "As the Fermi level rises through the gap, the defect's charge goes from 0 to −1. (0/−1) is shallow: no deeper state of its hole was found, and a hydrogen-like model with a calculated band mass of 0.18 free-electron masses binds it by under 0.01 eV. No positive state was found to be stable in the gap.", "Counting from the valence-band top, the study from r²SCAN+rVV10's energies, in the same gap, has (0/−1) shallow, under 0.01 eV from the valence-band top by a hydrogen-like model.", "At a charge of −1, it has 1 Cu at 1.61 Å and 2 Sr at 2.47 Å.", "In HSE06 some of the charge is in a band at a charge of 0, so that state is left out.", "These further numbers aren't settled. A state at a charge of 0 isn't counted, since some of the charge is in a band. If it is counted, then by HSE06's own states, at 0 and −1, (0/−1) lies 0.40 eV inside the valence band. The energy of so spread a hole depends on the cell. At its one k-point, the perfect crystal's highest filled level lies 0.59 eV below the valence-band top, and the hole gains up to 0.11 eV by exchange with itself.", "Only its likeliest places were calculated, so a lower one may have been missed. With so narrow a gap in r²SCAN the bands are far from parabolic, so the band mass is rough, and so is a shallow level's depth. Only the nearest neighbours are listed, so longer bonds may be left out.", "In r²SCAN+rVV10 the crystal's bands meet or nearly do, so its step to the valence-band top is rough.", "The remaining notes are on the crystal's structure and ground state.", "In r²SCAN+rVV10, a gap as narrow as this crystal's is often half the real one, or less.", "Spin–orbit coupling takes the ground state's density of states at the Fermi level from 0.00 to 0.09 per eV per atom."]}, "run_times": {"this_property": ["Our DFT code, r²SCAN single point, 2 runs (6 atoms): 6 s (75 k-points) and 8 s (405 k-points) on 4 vCPUs (AMD EPYC).", "Our DFT code, r²SCAN single point with band energies, 4 runs (6 atoms, 196 k-points): from 8 s (bands at 12 k-points) to 12 s (bands at 77 k-points) on 4 vCPUs (AMD EPYC), summing to 36 s.", "Our DFT code, HSE06 single point with band energies, 2 runs (6 atoms, 108 k-points): 23 s (bands at 1 k-point) and 45 s (bands at 3 k-points) on 16 vCPUs (AMD EPYC).", "Our DFT code, r²SCAN DFPT Γ-point phonons, permittivity and Born charges with their ground state (6 atoms, 405 k-points, 1,372-point k-mesh for the density and further k-points of its own for the field's response): 2.2 min on 16 vCPUs (AMD EPYC).", "pydefect, finite-size charge corrections, 12 runs: 2 to 3 s each on 4 vCPUs (AMD EPYC), summing to 25 s.", "Its runs, timed or not, include those on the perfect crystal, and the semilocal search for the defect's structures."]}}